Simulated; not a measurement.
{"formula": "CuMnCr2O6", "space_group": "P1", "property": "orbital make-up of the electronic states", "method": {"name": "r²SCAN+U (U = 3 eV on Cu, 1.7 eV on Mn and 1 eV on Cr), with Löwdin's projections of the states", "program": "our DFT code", "known_error": "In our tests on eleven compounds of Cr to Ni, VASP's U, which acts on other orbitals than our DFT code's, gave the d states 1 to 9 points more of the valence edge, in one made the lowest empty state another band's, and moved the d states' centre up by up to 0.4 eV and the anion's p down by up to 0.6 in the five where those were compared, while another choice of orbitals often changes a share by 10 to 60% of itself."}, "notes": ["Our DFT code projects the states on free atoms' orbitals, made orthogonal by Löwdin's method, and our own script averages over energy, so counts and shares are approximate.", "A shell's centre is the mean energy of the middle 80% of its filled states, over all its element's atoms, and its marks are the means around their 10% and 90% points. Its count includes its share of the bonds, so a formally empty shell has one too.", "What a shell has below the lowest energy that is counted, as in the 2s bands of N, O and F, is left out, so its count can be short.", "Energies are from the valence-band top, and states are counted down to −12 eV. A shell may have gaps between its marks, so its centre is a mean and needn't be a level. Weight in a distant band can pull a mark far out, and the centre too.", "The U lowers the filled states of the shell that it acts on and raises the empty ones, so these figures depend on its size.", "The shares of the highest filled and the lowest empty state are means over any states that are degenerate with them. Those within 0.3 eV can differ, since a flatter band nearby can outweigh that state.", "The rest of the states lies in shells that aren't named, such as most elements' outer s, or in no orbital, as between the atoms. Most metals' empty p shells aren't projected on, so their neighbours' counts and shares take in part of that weight.", "The remaining notes are on the crystal's structure and ground state.", "In our tests on ten oxides and oxychlorides of divalent Cu, the gap in r²SCAN with a U missed measured ones by 0.4 eV on average, and was from 1.0 too narrow to 0.4 too wide.", "r²SCAN+U can choose the wrong magnetic order, or give one to a crystal that really has none.", "Where Cu is beyond divalent, the gap and the moments can be false: r²SCAN with a U gave both to LaCuO₃, whose films are paramagnetic metals (Wang et al., arXiv:2504.07369, 2025).", "With a U, an order of the d orbitals can distort a crystal far more than it really does."], "caution": "The crystal's structure or ground state is in some doubt; see the notes after the results.", "structure": {"cell": {"a": 4.926, "b": 4.991, "c": 5.307, "alpha": 91.51, "beta": 116.51, "gamma": 119.19}, "sites": [["Cu", "1a", 0, 0, 0], ["Mn", "1a", 0.973, 0.4879, 0.4631], ["Cr", "1a", 0.5799, 0.2958, 0.8715], ["Cr", "1a", 0.5915, 0.7998, 0.3891], ["O", "1a", 0.0851, 0.6755, 0.1823], ["O", "1a", 0.085, 0.8863, 0.6733], ["O", "1a", 0.4496, 0.5748, 0.6611], ["O", "1a", 0.5033, 0.4122, 0.1842], ["O", "1a", 0.7744, 0.2108, 0.6549], ["O", "1a", 0.775, 0.0923, 0.1768]], "relaxed_in": "r²SCAN+U (U = 3 eV on Cu, 1.7 eV on Mn and 1 eV on Cr)", "starting_structure": "a calculated one from the Alexandria database"}, "values": {"filled_shells": {"Cu 3d": {"electrons_per_atom": 9.2, "centre_eV": -4.05, "lower_mark_eV": -6.3, "upper_mark_eV": -1.9}, "Mn 3d": {"electrons_per_atom": 4.8, "centre_eV": -4.81, "lower_mark_eV": -7.0, "upper_mark_eV": -2.3}, "Cr 3d": {"electrons_per_atom": 4.1, "centre_eV": -2.69, "lower_mark_eV": -6.1, "upper_mark_eV": -0.6}, "O 2p": {"electrons_per_atom": 5.0, "centre_eV": -4.08, "lower_mark_eV": -6.5, "upper_mark_eV": -1.6}}, "shares_within_0.3_eV_of_the_valence_band_top_percent": {"O 2p": 45, "Cr 3d": 34, "Cu 3d": 13, "Mn 3d": 3, "the rest": 4}, "shares_within_0.3_eV_of_the_conduction_band_bottom_percent": {"Cu 3d": 44, "O 2p": 27, "Mn 3d": 18, "Cr 3d": 6, "the rest": 6}, "shares_of_the_highest_filled_state_percent": {"O 2p": 47, "Cr 3d": 32, "Cu 3d": 17, "the rest": 3}, "shares_of_the_lowest_empty_state_percent": {"Cu 3d": 44, "O 2p": 27, "Mn 3d": 21, "Cr 3d": 2, "the rest": 6}, "other_spins_edge_below_the_valence_band_top_eV": 1.13, "other_spins_edge_above_the_conduction_band_bottom_eV": 1.51, "top_and_bottom_have_opposite_spins": false}, "ground_state": {"method": "r²SCAN+U", "program": "our DFT code", "energy_above_hull_meV_per_atom": 19, "magnetic_order": "ferrimagnetic"}, "notes_on_the_results": {"notes": ["The remaining notes are on the crystal's structure and ground state.", "The crystal's relaxation began in space group R3 with 10 atoms in the primitive cell, and didn't keep that symmetry.", "The electrons with a U may settle in several states, and this is the lowest that a search found in this cell."]}, "run_times": {"this_property": ["Our DFT code, r²SCAN+U single point with density of states (10 atoms, 392 k-points, 2,520-point k-mesh for the density of states, spin-polarised): 2.9 min on 16 vCPUs (AMD EPYC)."]}}